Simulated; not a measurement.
{"material": "amorphous SiO₂/largely crystalline HfO₂ with an oxide layer of 75% Ho and 25% Ti", "family": "dipole layers between amorphous silica and largely crystalline hafnia", "design": {"dopant": "Ti", "codopant": "Ho", "share": 75}, "added_cations_1e14_per_cm2": {"Ho": 5.44, "Ti": 1.81}, "method": "Learned potentials made this structure. NEP89 quenched the two films, and PET-MAD relaxed them, and then, with every mass set to 25 u, melted the middle of the stack at 5000 K, held it at 3200 K for 4.5 ps, cooled it to 1400 K in 9 ps and then to 100 K, and relaxed it. r²SCAN in our DFT code at 500 eV (PAW, Γ point, dipole correction) then relaxed it for up to 12 steps, towards 0.12 eV/Å. Atoms tagged 0 stayed where the potentials put them, and those tagged 2 moved as one body. The undoped stacks' and crystalline oxides' values were calculated beforehand in our DFT code, with the same PAW files. A threshold shift is the vacuum step of a blank, which is the same stack with a layer of HfO₂, less this stack's. The learned potential is poor for open 4f shells, so it melted Y in place of Ho, and only the DFT relaxation tells the two apart. There Ho is trivalent, with its 4f electrons held in the core, so their levels are left out of the gap.", "check_against_measurements": "This method missed its check: for six elements, differences between mean shifts were 0.32 V off, where 0.25 was allowed and predicting no change gives 0.44. That supports a large change's direction, and not its size. The other quantities are unchecked. No measured shift was compared for Ho. Measured with Ti alone, in other stacks: about +0.25 V for 1 nm of its oxide (Maeng et al., Applied Physics Letters 96, 082905, 2010).", "limits": "There is no silicon channel, gate metal or fixed charge, and the layer was put at the interface by hand. The potentials have no explicit long-range electrostatics. PET-MAD's energies favour large dipoles more than r²SCAN's do, so it probably exaggerates differences between layers. The slab's free faces can set its gap. The melt's height is fixed by an assumed volume for each oxide, which the added thickness mostly repeats.", "note": "This is one small glass. Its step scatters from glass to glass by 0.6 to 1.2 V, depending on the layer, so only the mean of many is a prediction. A state's shares are as our DFT code divides it among the atoms, and another division would give other shares.", "caution": "Some of these results are doubtful; see the notes after them.", "zero_of_the_shifts": "The blank only adds HfO₂ to HfO₂, which should shift nothing, yet its vacuum step lies 0.26 ± 0.05 V from that of the stack with no layer, for an unknown cause. So the zero of these shifts is unsure by about that much, and those from the blank were mostly more negative than the measured ones. This layer's mean shift is negative from the blank and positive from the stack with no layer, so the calculation doesn't show which way it moves a threshold.", "threshold_shift_of_all_cells_V": {"mean": -0.199, "standard_error": 0.074, "cells": 127, "mean_from_the_stack_with_no_layer": 0.061}, "r2SCAN": {"vacuum_step_hafnia_less_silica_eV": -1.116, "slab_gap_eV": 3.875, "highest_filled_state_shares": {"O": 0.95, "Si": 0.02, "Hf": 0.01, "Ho": 0.02, "Ti": 0.0}, "lowest_empty_state_shares": {"O": 0.23, "Si": 0.0, "Hf": 0.05, "Ho": 0.02, "Ti": 0.7}, "threshold_shift_V": -0.713, "largest_force_left_eV_per_angstrom": 0.07, "dopants": {"Ho": {"effective_coordination_number": 5.35, "oxygen_bond_angstrom": 2.271, "share_of_its_oxygens_on_Si": 0.42, "share_of_its_oxygens_on_Hf": 0.5}, "Ti": {"effective_coordination_number": 3.85, "oxygen_bond_angstrom": 1.811, "share_of_its_oxygens_on_Si": 0.14, "share_of_its_oxygens_on_Hf": 0.29}}, "Si_O_Si_bridges": 42, "oxygens_on_one_Si": 11, "O_O_bonds": 0}, "structure_from_the_learned_potentials": {"cell_angstrom": [10.5, 10.5, 29.0], "elements": "O O Si O O Si O O O O Si Si O Si O O Si Si Si O Si O O O Si Si O O O O Si Si O O O O Si O O O O O Si O Si Si O Si O O O O Si O O O O O O O O Si O Si Si Si O O Si O O O O O Hf O O O O O O Hf Hf Hf Hf O Hf Hf O O O O O O O Hf O Hf O O O O O O Hf O Hf Hf O O Hf O Hf O O O O O Hf Hf Hf O O Hf O O O Hf O O O Hf Hf O O Hf O O O O Hf Hf O O Ho O O O O O Ti Ti O Ho Ho O Ho O O O O O Ho O Ho", "tags": "100111001101111001110010100101000110100000010100001100010110011111110101211221212111122111112222212112211222112221221111111122221112212212112222111111111111111111111", "positions_angstrom": [[8.754, 7.508, 11.461], [4.109, 6.675, 7.514], [1.584, 4.051, 8.037], [8.665, 9.935, 12.636], [7.108, 5.489, 11.43], [1.364, 4.684, 11.1], [2.352, 7.379, 5.761], [8.678, 5.124, 7.654], [1.293, 0.841, 12.487], [8.652, 3.481, 9.73], [1.629, 8.667, 6.481], [7.393, 6.805, 12.333], [0.264, 7.866, 13.062], [1.92, 8.446, 9.731], [9.845, 1.425, 10.676], [1.655, 8.47, 8.108], [7.398, 9.168, 8.57], [2.453, 10.254, 15.605], [7.932, 9.086, 11.553], [0.721, 3.537, 14.644], [3.836, 0.393, 6.339], [2.869, 3.189, 7.569], [2.876, 1.19, 15.055], [0.127, 3.354, 7.873], [3.411, 6.526, 11.868], [7.943, 5.652, 6.29], [7.91, 9.407, 5.47], [0.424, 8.432, 10.414], [6.96, 10.434, 7.65], [2.576, 7.264, 10.652], [5.672, 6.67, 7.934], [6.789, 10.482, 6.029], [5.194, 10.15, 5.789], [2.98, 9.651, 9.933], [3.393, 4.178, 14.989], [5.534, 3.272, 6.695], [10.447, 7.387, 11.606], [0.074, 8.82, 5.993], [6.182, 8.06, 8.629], [6.534, 6.389, 6.602], [7.602, 4.289, 5.418], [2.514, 9.981, 6.087], [3.943, 3.288, 6.34], [4.558, 1.185, 10.499], [9.007, 8.393, 6.196], [5.513, 2.226, 11.338], [3.984, 0.674, 7.944], [2.973, 6.073, 6.508], [8.116, 2.613, 7.321], [3.692, 1.853, 5.585], [0.2, 5.799, 11.268], [1.776, 4.475, 9.578], [9.042, 3.619, 8.169], [3.614, 4.779, 5.686], [7.008, 1.477, 5.385], [4.774, 6.209, 11.093], [8.846, 6.849, 5.643], [2.624, 5.073, 12.04], [5.353, 3.643, 10.577], [8.65, 8.45, 7.794], [5.913, 5.393, 8.902], [3.387, 0.658, 9.502], [8.926, 3.227, 12.371], [8.591, 2.454, 11.004], [0.899, 1.604, 11.125], [5.805, 5.162, 10.492], [6.604, 8.223, 12.004], [1.971, 1.456, 9.87], [7.038, 2.917, 6.155], [7.793, 9.643, 10.048], [1.665, 5.462, 7.259], [7.094, 1.798, 11.155], [0.541, 5.942, 23.609], [1.59, 5.732, 19.397], [2.822, 4.095, 19.444], [8.182, 7.683, 21.6], [5.461, 0.688, 21.795], [8.051, 3.822, 14.986], [8.226, 2.431, 23.554], [3.686, 9.385, 19.756], [0.536, 2.442, 23.614], [5.19, 9.514, 17.734], [2.753, 7.523, 19.413], [0.039, 6.098, 18.172], [5.416, 5.882, 18.132], [0.534, 9.444, 23.615], [6.934, 4.182, 23.182], [7.834, 7.754, 19.495], [6.675, 9.441, 19.772], [4.082, 0.886, 18.001], [9.055, 7.48, 17.726], [6.843, 5.934, 19.676], [8.182, 4.18, 21.596], [8.226, 9.428, 23.56], [5.461, 4.187, 21.792], [1.684, 7.693, 23.186], [0.211, 0.69, 21.798], [2.814, 0.804, 19.52], [2.932, 7.699, 21.599], [4.128, 2.474, 19.96], [9.64, 4.198, 18.065], [8.182, 0.679, 21.602], [5.461, 7.691, 21.794], [9.342, 2.401, 19.978], [5.47, 2.476, 18.066], [0.209, 7.692, 21.799], [4.346, 2.438, 22.081], [6.932, 7.683, 23.185], [5.908, 2.309, 16.098], [1.569, 2.529, 19.878], [1.682, 0.692, 23.189], [8.231, 5.927, 23.555], [9.597, 2.437, 22.083], [6.87, 2.461, 19.587], [5.785, 2.436, 23.609], [2.977, 9.444, 23.559], [6.554, 0.582, 17.907], [1.662, 3.386, 17.542], [8.022, 4.221, 19.412], [10.233, 9.508, 17.645], [0.14, 2.277, 18.452], [9.269, 1.358, 14.6], [3.869, 7.316, 17.799], [7.849, 0.602, 19.512], [2.932, 4.19, 21.596], [2.982, 5.942, 23.55], [2.979, 2.446, 23.558], [9.599, 5.936, 22.083], [1.056, 8.033, 18.363], [6.73, 4.262, 17.805], [4.088, 5.905, 19.938], [9.595, 9.439, 22.086], [6.93, 0.682, 23.186], [6.437, 7.751, 17.936], [5.788, 5.936, 23.606], [4.349, 5.939, 22.077], [9.379, 6.029, 19.919], [0.211, 4.187, 21.798], [1.039, 0.381, 18.699], [0.922, 10.352, 16.218], [1.686, 4.19, 23.184], [4.344, 9.44, 22.084], [5.784, 9.436, 23.612], [2.932, 0.696, 21.602], [10.489, 9.874, 13.957], [9.023, 9.322, 15.885], [6.181, 9.432, 15.942], [9.126, 0.885, 17.786], [2.14, 9.106, 14.492], [1.093, 3.176, 11.67], [1.839, 4.24, 15.908], [9.387, 3.078, 14.145], [3.516, 9.402, 16.511], [2.773, 2.525, 13.462], [7.434, 7.662, 15.859], [4.178, 4.169, 17.931], [7.581, 0.7, 15.907], [7.548, 6.572, 13.884], [9.268, 9.432, 19.697], [1.379, 5.962, 16.365], [4.961, 2.45, 12.848], [5.566, 6.1, 16.037], [3.18, 7.363, 15.399], [3.652, 7.072, 13.328], [5.876, 4.156, 15.042]]}, "structure_after_r2SCAN": {"cell_angstrom": [10.5, 10.5, 29.0], "elements": "O O Si O O Si O O O O Si Si O Si O O Si Si Si O Si O O O Si Si O O O O Si Si O O O O Si O O O O O Si O Si Si O Si O O O O Si O O O O O O O O Si O Si Si Si O O Si O O O O O Hf O O O O O O Hf Hf Hf Hf O Hf Hf O O O O O O O Hf O Hf O O O O O O Hf O Hf Hf O O Hf O Hf O O O O O Hf Hf Hf O O Hf O O O Hf O O O Hf Hf O O Hf O O O O Hf Hf O O Ho O O O O O Ti Ti O Ho Ho O Ho O O O O O Ho O Ho", "tags": "100111001101111001110010100101000110100000010100001100010110011111110101211221212111122111112222212112211222112221221111111122221112212212112222111111111111111111111", "positions_angstrom": [[8.879, 7.47, 11.397], [4.109, 6.675, 7.514], [1.584, 4.051, 8.037], [8.675, 9.842, 12.655], [7.376, 5.387, 11.173], [1.402, 4.6, 11.099], [2.352, 7.379, 5.761], [8.678, 5.124, 7.654], [1.421, 0.74, 12.401], [8.696, 3.402, 9.715], [1.629, 8.667, 6.481], [7.521, 6.654, 12.162], [0.27, 7.755, 13.131], [2.1, 8.316, 9.687], [9.953, 1.328, 10.61], [1.655, 8.47, 8.108], [7.398, 9.168, 8.57], [2.676, 10.279, 15.316], [7.991, 9.004, 11.533], [1.059, 3.518, 14.398], [3.836, 0.393, 6.339], [2.869, 3.189, 7.569], [3.171, 1.199, 14.81], [0.127, 3.354, 7.873], [3.556, 6.379, 11.744], [7.943, 5.652, 6.29], [7.91, 9.407, 5.47], [0.689, 8.277, 10.515], [6.96, 10.434, 7.65], [2.905, 7.064, 10.385], [5.672, 6.67, 7.934], [6.789, 10.482, 6.029], [5.194, 10.15, 5.789], [3.111, 9.55, 9.912], [3.689, 4.191, 14.707], [5.534, 3.272, 6.695], [10.545, 7.294, 11.657], [0.074, 8.82, 5.993], [6.182, 8.06, 8.629], [6.534, 6.389, 6.602], [7.602, 4.289, 5.418], [2.514, 9.981, 6.087], [3.943, 3.288, 6.34], [4.67, 1.051, 10.483], [9.007, 8.393, 6.196], [5.698, 2.093, 11.216], [3.984, 0.674, 7.944], [2.973, 6.073, 6.508], [8.116, 2.613, 7.321], [3.692, 1.853, 5.585], [0.252, 5.706, 11.328], [1.79, 4.449, 9.571], [9.042, 3.619, 8.169], [3.614, 4.779, 5.686], [7.008, 1.477, 5.385], [4.982, 5.781, 11.334], [8.846, 6.849, 5.643], [2.682, 4.99, 11.995], [5.687, 3.416, 10.294], [8.65, 8.45, 7.794], [5.913, 5.393, 8.902], [3.472, 0.569, 9.501], [9.0, 3.18, 12.275], [8.696, 2.338, 10.951], [1.001, 1.513, 11.073], [5.996, 4.965, 10.424], [6.694, 8.063, 11.917], [2.074, 1.384, 9.832], [7.038, 2.917, 6.155], [7.841, 9.596, 10.046], [1.665, 5.462, 7.259], [7.256, 1.585, 11.124], [0.738, 5.979, 23.21], [1.781, 5.766, 19.019], [3.019, 4.125, 19.068], [8.379, 7.72, 21.201], [5.658, 0.725, 21.396], [8.438, 3.819, 14.896], [8.423, 2.468, 23.155], [3.905, 9.417, 19.348], [0.733, 2.479, 23.215], [5.434, 9.592, 17.398], [2.937, 7.551, 19.031], [0.239, 6.129, 17.788], [5.598, 5.923, 17.772], [0.731, 9.481, 23.216], [7.131, 4.219, 22.783], [8.031, 7.783, 19.11], [6.877, 9.503, 19.356], [4.307, 0.946, 17.617], [9.223, 7.471, 17.346], [7.04, 5.966, 19.298], [8.379, 4.217, 21.197], [8.423, 9.465, 23.161], [5.658, 4.224, 21.393], [1.881, 7.73, 22.787], [0.408, 0.727, 21.399], [3.03, 0.844, 19.131], [3.129, 7.736, 21.2], [4.326, 2.518, 19.566], [9.857, 4.232, 17.696], [8.379, 0.716, 21.203], [5.658, 7.728, 21.395], [9.53, 2.44, 19.59], [5.679, 2.527, 17.635], [0.406, 7.729, 21.4], [4.543, 2.475, 21.682], [7.129, 7.72, 22.786], [6.175, 2.365, 15.703], [1.763, 2.558, 19.531], [1.879, 0.729, 22.79], [8.428, 5.964, 23.156], [9.794, 2.474, 21.684], [7.068, 2.527, 19.167], [5.982, 2.473, 23.21], [3.174, 9.481, 23.16], [6.78, 0.65, 17.508], [1.9, 3.422, 17.235], [8.224, 4.268, 19.007], [10.433, 9.553, 17.322], [0.355, 2.313, 18.097], [9.573, 1.364, 14.384], [4.01, 7.269, 17.42], [8.059, 0.674, 19.117], [3.13, 4.227, 21.197], [3.179, 5.98, 23.151], [3.176, 2.482, 23.158], [9.796, 5.973, 21.684], [1.242, 8.065, 17.99], [6.94, 4.339, 17.368], [4.282, 5.941, 19.558], [9.792, 9.476, 21.687], [7.128, 0.72, 22.787], [6.614, 7.796, 17.574], [5.986, 5.973, 23.207], [4.546, 5.976, 21.678], [9.577, 6.073, 19.529], [0.408, 4.224, 21.399], [1.246, 0.414, 18.36], [1.136, 10.413, 15.91], [1.884, 4.227, 22.785], [4.542, 9.477, 21.685], [5.981, 9.472, 23.213], [3.129, 0.734, 21.203], [10.667, 9.863, 13.807], [9.216, 9.365, 15.61], [6.398, 9.476, 15.591], [9.339, 0.937, 17.424], [2.325, 9.126, 14.228], [1.163, 3.081, 11.624], [2.154, 4.292, 15.627], [9.703, 3.081, 13.977], [3.72, 9.419, 16.232], [3.027, 2.555, 13.277], [7.613, 7.711, 15.548], [4.38, 4.21, 17.547], [7.785, 0.734, 15.531], [7.612, 6.306, 13.699], [9.466, 9.467, 19.316], [1.619, 6.005, 16.032], [5.162, 2.501, 12.673], [5.764, 6.187, 15.706], [3.345, 7.41, 15.168], [3.707, 7.122, 13.108], [6.293, 4.297, 14.779]]}, "notes_on_the_results": {"known_limit": "Where our DFT code holds a lanthanide's 4f shell in the core, it uses pslibrary's PAW files with an added f projector. That projector was set by agreement with VASP, so a repeat in VASP isn't wholly independent. "}, "run_times": ["melt and quench of 2 cells with the learned potential PET-MAD, 64 runs (165 atoms): 2,099 to 6,058 s each on 4 vCPUs (AMD EPYC, Intel Xeon).", "r²SCAN relaxation in our DFT code, 128 runs (165 atoms): 140 to 911 s each on 16 vCPUs (AMD EPYC, Intel Xeon).", "HSE06 single point in our DFT code, 4 runs (165 atoms): 481 to 736 s each on 16 vCPUs (AMD EPYC)."]}